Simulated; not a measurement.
{"formula": "CeMgN2", "space_group": "Pnma", "property": "band gap", "method": {"name": "HSE06, without phonons or spin–orbit coupling, but for the values that name the coupling", "program": "dft", "known_error": "In our three tests on gaps that end in an empty f level, HSE06 without spin–orbit coupling lay 0 to 1.1 eV above the measured optical gap."}, "notes": ["Coordinates of k are in the reciprocal axes of the conventional cell."], "values": {"band_gap_eV": 1.49, "gap_type": "indirect", "valence_top_at": "zone-boundary point k = (0, 0.5, 0)", "conduction_bottom_at": "Γ", "least_direct_gap_eV": 1.55, "least_direct_gap_at": "Γ", "band_gap_with_spin_orbit_eV": 1.47}, "structure": {"cell": {"a": 5.658, "b": 3.357, "c": 11.032}, "sites": [["Ce", "4c", 0.0951, 0.25, 0.1424], ["Mg", "4c", 0.3989, 0.25, 0.8987], ["N", "4c", 0.1243, 0.25, 0.7573], ["N", "4c", 0.2537, 0.25, 0.4942]], "relaxed_in": "r²SCAN", "starting_structure": "a guess, made by putting other elements into another crystal's structure, and relaxing or resizing it with learned potentials"}, "ground_state": {"method": "r²SCAN", "program": "dft", "energy_above_hull_meV_per_atom": 0, "band_gap_eV": 1.03, "magnetic_order": "none"}, "notes_on_the_results": {"notes": ["The gap with spin–orbit coupling is HSE06's, less the 0.02 eV that the coupling takes from the gap in r²SCAN on this structure."]}, "run_times": {"this_property": ["HSE06 single point with band energies (16 atoms, 72 k-points, bands at 4 k-points): 2.4 min on 16 vCPUs (Intel Xeon).", "r²SCAN+SOC single point with band energies (16 atoms, 40 k-points, with a search for the band edges over many further k-points): 30 s on 16 vCPUs (Intel Xeon).", "Together these used 46 vCPU-minutes.", "Of these, the runs added for a study of the band edges with spin–orbit coupling (methods run: r²SCAN+SOC) used 8.0 vCPU-minutes.", "A calculation may also rest on runs that weren't added for it."]}}